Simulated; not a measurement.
{"step": "CNH* → NH* + C*", "face": "Co(0001)", "about": "Part of a network of reactions for the thermal atomic layer deposition of Co on itself. The slab was cut from the crystal at rev-vdW-DF2's lattice (a = 2.478, c = 4.003 Å), and is 6.0 Å thick, with its lowest 50% of atoms held. It's a magnet in rev-vdW-DF2, with up to 1.7 μB on an atom, and the learned potentials that proposed its structures take no spin. In rev-vdW-DF2's tests of this slab with Cl, CO and an adatom, a finer k-mesh than the energies' moved an energy of adsorption by up to 0.02 eV (1.2%), a wider cell (where the site was the same) by 0.01 eV (0.7%), and more held layers by 0.02 eV (0.9%), where the percentages are of those energies' mean size. r²SCAN+rVV10 makes the clean slab a stronger magnet than rev-vdW-DF2 does (1.80 μB an atom against 1.67), and can stand apart on it: counted from CH₄ and H₂, it puts a C atom 0.67 eV higher, against at most 0.13 on the pure metals without spin.", "method": "Plane-wave PAW DFT in our DFT code. rev-vdW-DF2 made the structures and vibrations, from starts that learned potentials proposed, and r²SCAN+rVV10, optB88-vdW and RPBE are single points on those structures. optB88-vdW is close kin to rev-vdW-DF2, so their agreement shows little, and RPBE has no dispersion, so it binds large fragments too weakly. A star marks what is adsorbed. Each fragment is alone in its cell on a clean face, where a film that grows is crowded and rough. Energies are electronic, with no zero-point energy unless they say so. The slab is Co64, with its lowest 32 atoms held, in a cell of 0.85 nm² by 22.5 Å, with a dipole correction. Its k-mesh is 2×2 shifted for structures and 3×3 shifted for energies, which are extrapolated from a Gaussian smearing of 0.2 eV. Each energy had a search for lower electronic states. rev-vdW-DF2's also tested for a magnet, and the other methods have spin only where it found one. Wavenumbers are with the slab held still, so by the reduced mass the stretch of a bond to one of its atoms is too low, by up to about half where that atom is much the lighter. Reactants and products are each at their lowest found, and apart, from runs that aren't among those timed here. Atoms count as bonded within 1.22 times the sum of their covalent radii plus 0.1 Å, and hollows of different stacking aren't told apart.", "search": "The learned potential PET-MAD began 18 scans and 40 guesses with the bonds half made, and refined the lowest, which it also tried at 24 other places. Another learned potential climbed from 32 copies of the lowest tops. DFT tried 3 of the lowest paths, and a lower one may exist. Moves between sites and conformers are taken to be faster than the step. One calculator jumped between all these structures, which is the likely cause of any warning on its trajectory's energy.", "known_errors": ["Against 15 barriers of small molecules on Ru, Rh, Ir and NiAl, derived from measurements (three are those of functionals that match molecular beams, one of them RPBE), the mean absolute error was 0.41 eV (46% of the mean size) in rev-vdW-DF2, 0.50 (55%) in r²SCAN+rVV10, 0.35 (39%) in optB88-vdW and 0.16 (18%) in RPBE. On average rev-vdW-DF2 put the 7 from the gas 0.56 eV (77%) too low, the 5 splittings on the surface 0.29 eV (31%) too low and the 3 recombinations 0.28 eV (22%) too high. In rev-vdW-DF2, 29 differences between them of over 0.2 eV (0.87 on average) were 58% off, and 86% had the right sign. So rev-vdW-DF2 missed our pass mark (0.2 eV and 25%, with differences under 50% off and 85% right in sign). RPBE met it. Trends between faces are barely tested. No measured case had a halogen, a precursor or a large ligand, or was on Mo or a silicide.", "A random 162 steps were searched again on PET-MAD alone, about three times as hard and from another seed. In rev-vdW-DF2 its top was over 0.1 eV lower (about 14% of a typical barrier) in 24, and that much higher in 11. Only 10 of the lower ones were converged saddles that lead to the products, and those were at most 0.5 eV lower.", "As a test of the program alone, VASP made r²SCAN+rVV10 single points on the same structures for 1099 steps of smaller fragments without spin. Its barriers differed from our DFT code's by a mean 0.004 eV (0.6% of their mean size), and by at most 0.03."], "outcome": "The top is a saddle that was converged on DFT's forces, with a negative curvature along its mode. DFT relaxations from its two sides gave the structures before and after it. Those could stop at 0.05 eV/Å, so either may be a shelf and no true minimum.", "top_above_the_reactants_eV": {"rev-vdW-DF2": 1.19, "r²SCAN+rVV10": 1.3, "optB88-vdW": 1.27, "RPBE": 1.57, "range": "0.38 eV, 29% of their mean size (0.11 eV without RPBE)"}, "reaction_energy_eV": {"rev-vdW-DF2": -0.28, "r²SCAN+rVV10": 0.13, "optB88-vdW": -0.23, "RPBE": 0.18, "range": "0.46 eV, 224% of their mean size (0.41 eV without RPBE)", "signs": "differ"}, "rates": {"about": "By transition-state theory, at kT/h over the highest in free energy of the top and the two sides, with no tunnelling, diffusion or count of equivalent paths. Where two fragments meet, a constant is per site, and is to be multiplied by both coverages. The adsorbate's atoms vibrate harmonically on a rigid slab, with imaginary modes and those under 50 cm⁻¹ raised to that, which understates the entropy of what is loosely bound.", "°C": [200, 300, 400], "forward": {"rev-vdW-DF2_zero_point_change_to_the_top_eV": -0.01, "rev-vdW-DF2_prefactor_over_the_top_at_300_°C_per_s": "6.0e+11", "log10_rate_constant_per_s": {"rev-vdW-DF2": [-0.8, 1.3, 2.9], "r²SCAN+rVV10": [-2.0, 0.4, 2.0], "optB88-vdW": [-1.6, 0.7, 2.3], "RPBE": [-4.9, -2.0, 0.0], "range": [4.1, 3.3, 2.9], "range_without_RPBE": [1.2, 0.9, 0.9]}}, "backward": {"rev-vdW-DF2_zero_point_change_to_the_top_eV": -0.03, "rev-vdW-DF2_prefactor_over_the_top_at_300_°C_per_s": "1.4e+13", "log10_rate_constant_per_s": {"rev-vdW-DF2": [-2.3, 0.5, 2.4], "r²SCAN+rVV10": [0.9, 3.1, 4.6], "optB88-vdW": [-2.5, 0.3, 2.3], "RPBE": [-1.4, 1.2, 3.0], "range": [3.4, 2.8, 2.3], "range_without_RPBE": [3.4, 2.8, 2.3]}}}, "in_rev-vdW-DF2": {"apart": {"CNH*": "C to 3 Co", "C*": "C to 3 Co", "NH*": "N to 3 Co"}, "along_the_path": {"before": {"eV_against_the_top_on_the_structures_mesh": -1.11, "parting_C1–N2_Å": 1.33, "bonded": "C to 3 Co; N to 3 Co"}, "top": {"eV_against_the_top_on_the_structures_mesh": 0.0, "parting_C1–N2_Å": 1.82, "bonded": "C to 3 Co; N to 3 Co"}, "after": {"eV_against_the_top_on_the_structures_mesh": -1.26, "parting_C1–N2_Å": 2.83, "bonded": "C to 3 Co; N to 3 Co"}}, "at_the_top": {"bonds_to_the_slab_Å": {"C1–Co(s)": [1.78, 1.8, 1.95], "N2–Co(s)": [1.88, 1.9, 2.13]}, "own_bonds_Å": {"C1–N2": 1.82, "N2–H3": 1.02}, "bader_charge_e": -1.04, "bader_charges_e": {"C1": -0.47, "N2": -0.98, "H3": 0.41}, "work_function_eV": {"clean": 5.21, "with_it": 4.9}, "d_band_centre_of_the_bonded_atoms_when_clean_eV": -1.39, "moment_of_the_cell_μB": {"clean": 106.89, "with_it": 104.68}, "largest_move_of_a_slab_atom_Å": 0.2, "wavenumbers_cm-1": "573i 178 387 505 528 547 648 848 3391", "structure_Å": "C1 0.00 0.00 1.06; N2 -0.89 1.57 1.31; H3 -0.82 1.71 2.32; Co(s) 1.47 -0.91 0.13; Co(s) 0.41 1.35 -0.06; Co(s) -1.05 -1.00 0.04; Co(s) -0.98 3.32 0.11; Co(s) -2.26 1.15 0.09"}}, "run_times": ["a search for a fragment's poses with the learned potential PET-MAD (67 atoms): 118 s on 16 vCPUs (Intel Xeon).", "a search for a step's saddles with the learned potential PET-MAD (67 atoms): 811 s on 16 vCPUs (AMD EPYC).", "rev-vdW-DF2 search for a saddle and its ends in our DFT code, with the learned potential PET-MAD choosing the steps, 2 runs (67 atoms): 569 to 1,852 s each on 16 vCPUs (AMD EPYC, Intel Xeon).", "rev-vdW-DF2 relaxation of a slab in our DFT code (64 atoms): 82 s on 16 vCPUs (Intel Xeon).", "rev-vdW-DF2 single point on a slab in our DFT code, with a search for lower electronic states, 3 runs (64 to 67 atoms): 138 to 294 s each on 16 vCPUs (Intel Xeon).", "r²SCAN+rVV10 single point on a slab in our DFT code, with a search for lower electronic states, 2 runs (64 to 67 atoms): 241 to 303 s each on 16 vCPUs (AMD EPYC).", "optB88-vdW single point on a slab in our DFT code, with a search for lower electronic states, 2 runs (64 to 67 atoms): 212 to 277 s each on 16 vCPUs (AMD EPYC, Intel Xeon).", "RPBE single point on a slab in our DFT code, with a search for lower electronic states, 2 runs (64 to 67 atoms): 124 to 393 s each on 16 vCPUs (AMD EPYC, Intel Xeon).", "searches for saddles and their ends with a learned potential, and not DFT (67 atoms): 13 s on one shared H100.", "rev-vdW-DF2 force constants of an adsorbate by finite differences in our DFT code (67 atoms): 1,016 s on 16 vCPUs (Intel Xeon)."]}